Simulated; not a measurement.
{"formula": "BeAlH5", "space_group": "P2_1", "property": "orbital make-up of the electronic states", "method": {"name": "r²SCAN, with Löwdin's projections of the states", "program": "our DFT code", "known_error": "In our tests on 61 crystals, our DFT code and VASP agreed within 0.05 eV on a centre and 1 point on a share nine times in ten, but another choice of orbitals often changes a share by 10 to 60% of itself, and typically moves a centre by 0.1 eV, or by 0.3 for an early metal's d and 0.7 for a metal's p."}, "notes": ["Our DFT code projects the states on free atoms' orbitals, made orthogonal by Löwdin's method, and our own script averages over energy, so counts and shares are approximate.", "A shell's centre is the mean energy of the middle 80% of its filled states, over all its element's atoms, and its marks are the means around their 10% and 90% points. Its count includes its share of the bonds, so a formally empty shell has one too.", "Energies are from the valence-band top, and states are counted down to −12 eV, or −17 for Al 3p. A shell may have gaps between its marks, so its centre is a mean and needn't be a level. Weight in a distant band can pull a mark far out, and the centre too.", "The shares of the highest filled and the lowest empty state are means over any states that are degenerate with them. Those within 0.3 eV can differ, since a flatter band nearby can outweigh that state.", "The remaining notes are on the crystal's structure and ground state.", "The gap in r²SCAN is typically 20 to 30% too narrow, by our tests."], "caution": "Some of these results are doubtful; see the notes after them.", "structure": {"cell": {"a": 4.655, "b": 4.276, "c": 6.214, "beta": 92.83}, "sites": [["Be", "2a", 0.0022, 0, 0.1202], ["Al", "2a", 0.2439, 0.7398, 0.5008], ["H", "2a", 0.0545, 0.0466, 0.5897], ["H", "2a", 0.1239, 0.2648, 0.017], ["H", "2a", 0.2383, 0.5844, 0.7555], ["H", "2a", 0.2508, 0.8922, 0.2452], ["H", "2a", 0.4493, 0.435, 0.4198]], "relaxed_in": "r²SCAN", "starting_structure": "a calculated one from the Alexandria database"}, "values": {"filled_shells": {"Al 3p": {"electrons_per_atom": 1.6, "centre_eV": -3.38, "lower_mark_eV": -6.3, "upper_mark_eV": -1.4}, "H 1s": {"electrons_per_atom": 1.2, "centre_eV": -2.85, "lower_mark_eV": -6.4, "upper_mark_eV": -0.7}}, "shares_within_0.3_eV_of_the_valence_band_top_percent": {"H 1s": 92, "Al 3p": 4, "the rest": 4}, "shares_within_0.3_eV_of_the_conduction_band_bottom_percent": {"Al 3p": 6, "H 1s": 4, "the rest": 91}, "shares_of_the_highest_filled_state_percent": {"H 1s": 97, "the rest": 3}, "shares_of_the_lowest_empty_state_percent": {"H 1s": 3, "Al 3p": 1, "the rest": 96}}, "ground_state": {"method": "r²SCAN", "program": "our DFT code", "energy_above_hull_meV_per_atom": 13, "magnetic_order": "none"}, "notes_on_the_results": {"notes": ["The rest of the states lies in shells that aren't named, such as most elements' outer s, or in no orbital, as between the atoms. At the conduction-band bottom it is so large that the named shells are a poor description."]}, "run_times": {"this_property": ["Our DFT code, r²SCAN single point with density of states (14 atoms, 144 k-points, 1,404-point k-mesh for the density of states): 22 s on 16 vCPUs (Intel Xeon)."]}}